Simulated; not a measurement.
{"formula": "Sc5IrBi2", "space_group": "Pnma", "property": "electric field gradients and quadrupole couplings", "method": {"name": "r²SCAN", "program": "dft", "known_error": "These runs use the DFT code's usual PAW data, as the ground state did."}, "notes": ["Spin–orbit coupling is left out, which can move the gradients at and beside Ir and Bi. In our tests it moved some heavy elements' by next to nothing, and Bi's in Bi₂Se₃ by over half.", "The gradients are those of the magnetic state, whose order, uneven filling of the orbitals or slight distortion can give a site a gradient or an asymmetry that the structure's symmetry forbids. Where it makes a site's atoms differ, the largest is given. An NQR line leaves out the hyperfine field of that order, which would split it."], "caution": "Some of these results are doubtful; see the notes after them.", "values": {"sites": {"Sc1": {"Vzz_1e21_V_per_m2": -2.43, "asymmetry": 0.57, "isotope": "45Sc", "quadrupole_coupling_size_MHz": 12.9, "highest_NQR_line_MHz": 2.68}, "Sc2": {"Vzz_1e21_V_per_m2": -3.24, "asymmetry": 0.42, "isotope": "45Sc", "quadrupole_coupling_size_MHz": 17.2, "highest_NQR_line_MHz": 3.62}, "Sc3": {"Vzz_1e21_V_per_m2": -3.22, "asymmetry": 0.28, "isotope": "45Sc", "quadrupole_coupling_size_MHz": 17.1, "highest_NQR_line_MHz": 3.65}, "Sc4": {"Vzz_1e21_V_per_m2": -3.77, "asymmetry": 0.88, "isotope": "45Sc", "quadrupole_coupling_size_MHz": 20.1, "highest_NQR_line_MHz": 3.94}, "Ir": {"Vzz_1e21_V_per_m2": 13.6, "asymmetry": 0.96, "isotope": "191Ir", "quadrupole_coupling_size_MHz": 269, "highest_NQR_line_MHz": 154}, "Bi": {"Vzz_1e21_V_per_m2": -11.4, "asymmetry": 0.92, "Vzz_axis": "at 48° to its shortest bond (to Sc)", "isotope": "209Bi", "quadrupole_coupling_size_MHz": 116, "highest_NQR_line_MHz": 18.0}}}, "structure": {"cell": {"a": 11.699, "b": 8.486, "c": 7.547}, "sites": [["Sc", "4c", -0.0016, 0.25, 0.0578], ["Sc", "4c", 0.2077, 0.25, 0.3359], ["Sc", "4c", 0.3106, 0.25, 0.8752], ["Sc", "8d", 0.0667, 0.0426, 0.674], ["Ir", "4c", 0.4914, 0.25, 0.0734], ["Bi", "8d", 0.1726, 0.5088, 0.0635]], "relaxed_in": "r²SCAN", "starting_structure": "a guess, made by putting other elements into another crystal's structure, and relaxing or resizing it with learned potentials"}, "ground_state": {"method": "r²SCAN", "program": "dft", "energy_above_hull_meV_per_atom": 0, "magnetic_order": "ferromagnetic", "kind_of_order_is_decided_in_this_method": false}, "notes_on_the_results": {"notes": ["The gradients are for atoms at rest. Vzz is the tensor's principal value of largest size. A coupling is the size of eQVzz/h, for the isotope's tabulated quadrupole moment Q (Stone, IAEA, INDC(NDS)-0833, 2021, and for Bi arXiv:2503.19488). A site's number counts its element's sites in the structure's order.", "By Löwdin's projections in the DFT code, Bi's p orbital along the axis of Vzz holds 1.36 electrons, and the two across it 1.37 each on average. These counts move charge from anions to cations, so they compare only between sites with like neighbours, and to about 0.03 electron. In our tests an imbalance of under 0.2 electron followed the gradient poorly.", "The gradient at Ir is less sure than the known error says.", "At Sc1, Sc2, Sc3, Sc4 and Ir, a coarser mesh of k-points may change the gradient by up to a quarter, or by 0.04 × 10²¹ V/m² where it is small.", "Where the asymmetry is near 1, Vzz's sign and axis say little.", "The remaining notes are on the crystal's structure and ground state.", "The magnetic order is undecided, since a rougher run with opposed spins, which are slight within the atomic spheres, ended near or below parallel spins and wasn't followed up. DFT often gives a metal weak moments that the real one lacks, so this one's may not be real."]}, "run_times": {"this_property": ["r²SCAN single point with electric field gradients (32 atoms, 144 k-points, spin-polarised): 2.5 min on 16 vCPUs (Intel Xeon).", "r²SCAN single point with electric field gradients on a coarser k-mesh as a check (32 atoms, 72 k-points, spin-polarised): 2.3 min on 16 vCPUs (Intel Xeon).", "r²SCAN single point (32 atoms, 120 k-points, spin-polarised): 3.3 min on 16 vCPUs (Intel Xeon).", "Together these used 2.2 vCPU-hours."]}}